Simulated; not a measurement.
{"formula": "K3AgU2S6", "space_group": "C2/m", "property": "electric field gradients and quadrupole couplings", "method": {"name": "r²SCAN+rVV10", "program": "dft", "known_error": "In our tests on 74 crystals, none a known magnet or with a U, 83 quadrupole couplings lay typically 10% from the measured ones, but small ones can be far off, and in four salts with nearly degenerate d orbitals Fe's Mössbauer splittings were mostly 1.6 to 3 times too large."}, "notes": ["The gradients are for atoms at rest. Vzz is the tensor's principal value of largest size. A coupling is the size of eQVzz/h, for the isotope's tabulated quadrupole moment Q (Stone, IAEA, INDC(NDS)-0833, 2021). A site's number counts its element's sites in the structure's order.", "Spin–orbit coupling is left out, which can move the gradients at and beside U. In our tests it moved some heavy elements' by next to nothing, and Bi's in Bi₂Se₃ by over half.", "The gradients are those of the magnetic state, whose order, uneven filling of the orbitals or slight distortion can give a site a gradient or an asymmetry that the structure's symmetry forbids. Where it makes a site's atoms differ, the largest is given. An NQR line leaves out the hyperfine field of that order, which would split it.", "The remaining notes are on the crystal's structure and ground state.", "A partly filled 5f shell has several states in r²SCAN, and a calculation can end in one that is up to 0.1 eV per atom above the lowest, with another gap and another ranking of the magnetic orders.", "The ground state's moments on uranium are the spins alone, without the orbital moments that spin–orbit coupling brings. The real moments on uranium, and their order, may be quite different, or they may vanish.", "r²SCAN puts the filled 5f levels of uranium too high and the empty ones too low, which can close a gap, and then makes its magnetic order unreliable.", "The ground state's two gaps alone don't show whether spin–orbit coupling has inverted the bands.", "r²SCAN+rVV10 can give a metal moments that are too large, or that the real one lacks, and can choose the wrong order."], "caution": "Some of these results are doubtful; see the notes after them.", "structure": {"cell": {"a": 6.979, "b": 12.091, "c": 7.614, "beta": 107.53}, "sites": [["K", "2a", 0, 0, 0], ["K", "4g", 0, 0.3433, 0], ["Ag", "2d", 0, 0.5, 0.5], ["U", "4h", 0, 0.1675, 0.5], ["S", "4i", 0.2169, 0, 0.7026], ["S", "8j", 0.246, 0.3229, 0.7082]], "relaxed_in": "r²SCAN+rVV10", "starting_structure": "a calculated one from the Alexandria database"}, "values": {"sites": {"K1": {"Vzz_1e21_V_per_m2": -2.35, "asymmetry": 0.12, "Vzz_axis": "along c", "isotope": "39K", "quadrupole_coupling_size_MHz": 3.43, "highest_NQR_line_MHz": 1.72}, "K2": {"Vzz_1e21_V_per_m2": -2.09, "asymmetry": 0.04, "Vzz_axis": "at 43° to its shortest bond (to S)", "isotope": "39K", "quadrupole_coupling_size_MHz": 3.05, "highest_NQR_line_MHz": 1.53}, "Ag": {"Vzz_1e21_V_per_m2": 2.87, "asymmetry": 0.35}, "U": {"Vzz_1e21_V_per_m2": null}, "S1": {"Vzz_1e21_V_per_m2": 2.03, "asymmetry": 0.13, "isotope": "33S", "quadrupole_coupling_size_MHz": 3.41, "highest_NQR_line_MHz": 1.71}, "S2": {"Vzz_1e21_V_per_m2": 1.91, "asymmetry": 0.03, "isotope": "33S", "quadrupole_coupling_size_MHz": 3.21, "highest_NQR_line_MHz": 1.61}}}, "ground_state": {"method": "r²SCAN+rVV10", "program": "dft", "energy_above_hull_meV_per_atom": 23, "magnetic_order": "ferromagnetic", "kind_of_order_is_decided_in_this_method": false}, "notes_on_the_results": {"notes": ["In 10²¹ V/m², Vzz comes out as −1.8 (asymmetry 0.79) at U. That isn't given as a value, since the f shell may be partly filled, and this calculation can't be relied on for which of its orbitals are filled.", "At Ag, S1 and S2, a coarser mesh of k-points may change the gradient by up to a quarter, or by 0.04 × 10²¹ V/m² where it is small.", "The remaining notes are on the crystal's structure and ground state.", "The magnetic order is undecided, since the lowest states are too close to rank with confidence.", "The ground state's bands, in r²SCAN+rVV10, touch or overlap only slightly, and that functional can close a real gap."]}, "run_times": {"this_property": ["r²SCAN+rVV10 single point with electric field gradients, 2 runs (12 atoms, spin-polarised): 2.1 min (294 k-points) and 3.6 min (648 k-points) on 16 vCPUs (Intel Xeon)."]}}